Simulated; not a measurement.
{"formula": "Cs2YCu3F12", "space_group": "C2/m", "property": "magnetic ground state among collinear orders", "method": {"name": "r²SCAN", "program": "dft", "known_error": "On oxides and halides that come out as metals without a U in our tests, it told rightly whether a magnet has a net moment or is an antiferromagnet in 25 of 44, and gave moments to 32 of 38 that have no magnetic order. Its competing phases and elements may have used any of our builds. Put on one zero, their energies agreed within 0.13 meV per atom in nine of ten, but about one magnetic run in fifty ended in another state."}, "notes": ["The moments are spins alone, and a site's is that within a sphere whose radius is about 0.4 of its atom's shortest bond.", "A label such as Cu2 counts that element's sites, in the structure's order.", "Without a U, r²SCAN can turn an insulating oxide or halide with moments into a metal.", "r²SCAN can give a metal moments that are too large, or that the real one lacks, and can choose the wrong order."], "caution": "Some of these results are doubtful; see the notes after them.", "structure": {"cell": {"a": 12.515, "b": 7.45, "c": 7.669, "beta": 125.71}, "sites": [["Cs", "4i", 0.3983, 0, 0.169], ["Y", "2a", 0, 0, 0], ["Cu", "2c", 0, 0, 0.5], ["Cu", "4f", 0.25, 0.25, 0.5], ["F", "4i", 0.1034, 0, 0.8568], ["F", "4i", 0.2977, 0, 0.4976], ["F", "8j", 0.116, 0.1858, 0.5363], ["F", "8j", 0.1224, 0.2324, 0.1935]], "relaxed_in": "r²SCAN", "starting_structure": "a calculated one from the Alexandria database"}, "values": {"magnetic_order": "ferrimagnetic", "kind_of_order_is_decided_in_this_method": true, "net_moment_μB_per_formula_unit": 2.0, "magnetisation_T": 0.08, "site_moments_μB": {"Cu2": 1.01, "Cu1": -0.69, "F2": 0.11, "F3": 0.03, "F4": 0.08}, "spin_polarisation_at_fermi_level_percent": -96, "whole_band_gap_of_the_insulating_spin_eV": 1.34, "list_of_orders": [{"order": "parallel spins", "energy_meV_per_magnetic_atom": 0}, {"order": "spins opposed in none of the Cu–Cu pairs at 3.67 Å, none at 6.36 Å and all at 6.58 Å", "energy_meV_per_magnetic_atom": 1.7}, {"order": "spins opposed in 2/3 of the Cu–Cu pairs at 3.67 Å, 1/3 at 6.36 Å and 1/3 at 6.58 Å", "energy_meV_per_magnetic_atom": 2.2}, {"order": "the ground state's order (spins opposed in 2/3 of the Cu–Cu pairs at 3.67 Å, 2/3 at 6.36 Å and 2/3 at 6.58 Å)", "energy_meV_per_magnetic_atom": 4.0}]}, "ground_state": {"method": "r²SCAN", "program": "dft", "energy_above_hull_meV_per_atom": 34}, "notes_on_the_results": {"notes": ["By their coarse meshes of k-points, the list's energies can be several meV off.", "The polarisation is averaged over about 0.1 eV, and is negative since it favours the minority spin.", "The crystal's relaxation began in space group R-3m with 18 atoms in the primitive cell, and didn't keep that symmetry.", "Spins are opposed in all of the Cu1–Cu2 pairs at 3.64 Å and in none of the Cu2–Cu2 pairs at 3.72 Å. The pairs that F bridges at over 140° are Cu–F–Cu at 3.64 Å (145°), all opposed; and Cu–F–Cu at 3.72 Å (144°), all parallel.", "This is the lowest state found from 15 collinear starts. The list's distances and energies, per Cu, are from rougher runs with fewer k-points, on one structure from earlier in the search, far from the final one. With the two compared states relaxed and with the full k-points, this state lies 31 meV per Cu below parallel spins. The list leaves out further states, from +4.5 up. In the list, the states at 0, +1.7 and +4.0 are metals.", "This order ends lower than in the list, after a relaxation that strains the crystal by up to 3.4% and shifts atoms by up to 0.24 Å.", "It is a half-metal, with its gap in the majority spin."]}}